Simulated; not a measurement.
{"formula": "HfCuIn", "space_group": "P6_3mc", "property": "plasma frequency and Fermi velocity", "method": {"name": "r²SCAN", "program": "The DFT code and BoltzTraP2 26.3.1", "known_error": "In our tests on 28 metals, its plasma frequencies missed the measured ones by 13% in the median and were mostly too high, most of all in the magnets Fe and FeSn, at 1.7 and 2.6 times the measured."}, "notes": ["BoltzTraP2 interpolated the bands from 162 irreducible k-points. The sums over the Fermi surface are at 300 K, without spin–orbit coupling. The plasma frequency is Drude's, unscreened. All electrons are taken to have one mean free path λ, which isn't calculated. Correlations that make electrons heavier are left out."], "values": {"plasma_frequency_eV": 2.63, "rms_fermi_velocity_1e5_m_per_s": 4.86, "resistivity_times_mean_free_path_1e-16_ohm_m2": 36.9, "lowest_plasma_frequency_eV": 2.07, "highest_plasma_frequency_eV": 2.86, "resistivity_times_mean_free_path_along_best_axis_1e-16_ohm_m2": 31.5, "resistivity_times_mean_free_path_along_worst_axis_1e-16_ohm_m2": 56.4}, "structure": {"cell": {"a": 4.392, "c": 6.668}, "sites": [["Hf", "2a", 0, 0, 0], ["Cu", "2b", "1/3", "2/3", 0.1697], ["In", "2b", "1/3", "2/3", 0.7631]], "relaxed_in": "r²SCAN", "starting_structure": "a calculated one from the Alexandria database"}, "ground_state": {"method": "r²SCAN", "program": "dft", "energy_above_hull_meV_per_atom": 34, "magnetic_order": "none"}, "notes_on_the_results": {"notes": ["The plasma frequency is 2.86 eV in the ab plane and 2.07 along c, with a root mean square of 2.63. On their own k-mesh, these sums have 0.21 states per eV and atom at the Fermi level.", "The resistivity times λ is 31.5 × 10⁻¹⁶ Ω m² in the ab plane and 56.4 along c, with a harmonic mean of 36.9."]}, "run_times": {"this_property": ["r²SCAN single point with band energies, 3 runs (6 atoms, 486 k-points): from 30 s (bands at 64 k-points) to 69 s (bands at 320 k-points) on 4 vCPUs (Intel Xeon), summing to 2.4 min.", "BoltzTraP2, band interpolation and Boltzmann transport, 2 runs (6 atoms): 3 s (3 bands, 64 irreducible k-points) and 6 s (5 bands, 162 irreducible k-points) on 4 vCPUs (AMD EPYC).", "Together these used 10 vCPU-minutes."]}}